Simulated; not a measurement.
{"formula": "BaCaPdAg", "space_group": "R3m", "property": "plasma frequency and Fermi velocity", "method": {"name": "r²SCAN", "program": "The DFT code and BoltzTraP2 26.3.1", "known_error": "In our tests on 28 metals, its plasma frequencies missed the measured ones by 13% in the median and were mostly too high, most of all in the magnets Fe and FeSn, at 1.7 and 2.6 times the measured."}, "notes": ["BoltzTraP2 interpolated the bands from 198 irreducible k-points. The sums over the Fermi surface are at 300 K, without spin–orbit coupling. The plasma frequency is Drude's, unscreened. All electrons are taken to have one mean free path λ, which isn't calculated. Correlations that make electrons heavier are left out."], "values": {"plasma_frequency_eV": 3.42, "rms_fermi_velocity_1e5_m_per_s": 5.53, "resistivity_times_mean_free_path_1e-16_ohm_m2": 23.9, "lowest_plasma_frequency_eV": 3.2, "highest_plasma_frequency_eV": 3.52, "resistivity_times_mean_free_path_along_best_axis_1e-16_ohm_m2": 23.0, "resistivity_times_mean_free_path_along_worst_axis_1e-16_ohm_m2": 25.9}, "structure": {"cell": {"a": 5.009, "c": 16.578}, "sites": [["Ba", "3a", 0, 0, 0], ["Ca", "3a", 0, 0, 0.492], ["Pd", "3a", 0, 0, 0.8007], ["Ag", "3a", 0, 0, 0.2093]], "relaxed_in": "r²SCAN", "starting_structure": "a calculated one from the Alexandria database"}, "ground_state": {"method": "r²SCAN", "program": "dft", "energy_above_hull_meV_per_atom": 79, "magnetic_order": "none"}, "notes_on_the_results": {"notes": ["The plasma frequency is 3.52 eV in the ab plane and 3.20 along c, with a root mean square of 3.42. On their own k-mesh, these sums have 0.44 states per eV and atom at the Fermi level.", "The resistivity times λ is 23.0 × 10⁻¹⁶ Ω m² in the ab plane and 25.9 along c, with a harmonic mean of 23.9."]}, "run_times": {"this_property": ["r²SCAN single point with band energies, 3 runs (4 atoms, 432 k-points): from 16 s (bands at 72 k-points) to 26 s (bands at 320 k-points) on 4 vCPUs (AMD EPYC), summing to 59 s.", "BoltzTraP2, band interpolation and Boltzmann transport, 2 runs (4 atoms, 3 bands): 4 s (72 irreducible k-points) and 4 s (198 irreducible k-points) on 4 vCPUs (Intel Xeon).", "Together these used 4.5 vCPU-minutes."]}}